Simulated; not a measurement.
{"formula": "RbPbPS4", "space_group": "P2_12_12_1", "property": "relaxed structure and formation energy", "method": {"name": "r²SCAN+rVV10", "program": "dft", "known_error": "On compounds with a large volume per atom in our tests, it missed measured formation enthalpies by 0.06 eV per atom and volumes by 1.7% on average. Its competing phases and elements may have used any of our builds. Put on one zero, their energies agreed within 0.13 meV per atom in nine of ten, but about one magnetic run in fifty ended in another state."}, "notes": ["The values with spin–orbit coupling rest on a further run, with no atom moved. All the others leave it out. In our tests on four compounds of Pb, formation energies lay 0.12 eV per atom below measured enthalpies on average without the coupling, and 0.03 below with it.", "The hull is built from a list of measured and predicted phases of these elements, in the same method. Most of those were relaxed by a learned potential and then loosely by DFT, which in a few left the potential's cell as it was.", "Without spin–orbit coupling, which lowers free atoms of Tl, Pb, Bi and Po, the cohesive energy is too high.", "A label such as S1 counts that element's sites, in the structure's order.", "The formation energy is relative to bcc Rb, fcc Pb, black P (measured enthalpies usually start from red P or else from white P, which lies higher) and orthorhombic S₈.", "The gap in r²SCAN+rVV10 is typically 20 to 30% too narrow, by our tests.", "With spin–orbit coupling a gap in r²SCAN+rVV10 is usually too narrow, so it needn't be nearer the real one than the gap without."], "values": {"formation_energy_eV_per_atom": -0.836, "energy_above_hull_meV_per_atom": 0, "cohesive_energy_eV_per_atom": 3.66, "band_gap_eV": 2.7, "gap_is_direct": false, "least_direct_gap_eV": 2.73, "density_g_per_cm3": 4.04, "volume_Å3_per_atom": 26.52, "magnetic_order": "none", "formation_energy_with_spin_orbit_eV_per_atom": -0.798, "band_gap_with_spin_orbit_eV": 2.38, "least_direct_gap_with_spin_orbit_eV": 2.43, "dimensions_of_bonding": 3, "is_polar": false, "nearest_neighbours_Å": {"P–S": 2.03, "Pb–S": 2.93, "Rb–S": 3.36}, "neighbours": {"Rb": "9 S at 3.36 to 4.08 Å [2 more S at 4.38 to 4.50 Å]", "Pb": "7 S at 2.93 to 3.26 Å [1 more S at 3.69 Å]", "P": "4 S (1 at 2.03, 2 at 2.04 and 1 at 2.07 Å)", "S1": "1 P at 2.03 Å, 1 Pb at 2.93 Å (P–S–Pb 89°) and 4 Rb at 3.44 to 4.08 Å", "S2 and S3": "1 P at 2.04 Å, 2 Pb at 2.99 to 3.26 Å and 2 Rb at 3.40 to 3.47 Å", "S4": "1 P at 2.07 Å, 2 Pb at 2.93 and 3.08 Å and 1 Rb at 3.36 Å"}, "shortest_distances_of_other_pairs_Å": {"Pb–P": 3.45, "Rb–P": 3.77}, "lowest_mixture_of_other_formulas": [{"formula": "Rb4PbP2S8", "space_group": "Ibam", "share_of_atoms": 0.536, "formation_energy_eV_per_atom": -1.043, "structure_is_by_analogy": true}, {"formula": "Pb3P2S8", "space_group": "P2_13", "share_of_atoms": 0.464, "formation_energy_eV_per_atom": -0.54, "structure_is_from": "the Materials Project"}], "energy_above_that_mixture_meV_per_atom": -27}, "measured": ["Measured at 153 K: a = 6.399 Å, b = 6.690 Å and c = 17.297 Å (Yao and Ibers, Acta Crystallographica E, 2004; COD 2204242). The relaxed volume is 0.3% larger. In the measured cell, the relaxed fractional coordinates put every atom within 0.07 Å of its measured place.", "Measured on RbPbPS4 (phase not stated): density 4.053 g/cm³ (153 K, X-ray density, below the 182-184 K transition).", "Measured: volume 26.44 Å³/atom (153 K, diffraction)."], "structure": {"cell": {"a": 6.435, "b": 6.712, "c": 17.191}, "sites": [["Rb", "4a", 0.0114, 0.0045, 0.0423], ["Pb", "4a", 0.2117, 0.5262, 0.7302], ["P", "4a", 0.2191, 0.0114, 0.3476], ["S", "4a", 0.0438, 0.5062, 0.0866], ["S", "4a", 0.098, 0.7502, 0.8745], ["S", "4a", 0.1114, 0.2411, 0.8675], ["S", "4a", 0.1511, 0.0336, 0.2304]], "relaxed_in": "r²SCAN+rVV10", "before_relaxation": {"source": "a measured one from the Crystallography Open Database", "space_group": "P2_12_12_1", "cell": {"a": 6.399, "b": 6.69, "c": 17.297}, "sites": [["Rb", "4a", 0.0212, 0.0034, 0.0432], ["Pb", "4a", 0.2111, 0.5251, 0.7308], ["P", "4a", 0.2189, 0.0103, 0.3479], ["S", "4a", 0.0472, 0.5039, 0.0881], ["S", "4a", 0.101, 0.7486, 0.8752], ["S", "4a", 0.1101, 0.2412, 0.8684], ["S", "4a", 0.1533, 0.0316, 0.2313]]}}, "notes_on_the_results": {"notes": ["DFT reaches this structure both by itself and after a learned potential has taken the relaxation's first steps. No distortion of lower symmetry was looked for, except any that an order of spins or orbitals brings, so the crystal may be unstable against one.", "Through its 7 S, Pb shares edges with 2 Pb and 3 P, and corners with 2 Pb and 1 P. Through its 4 S, P shares edges with 3 Pb, and a corner with 1 Pb. That count leaves out Rb.", "Another structure of this formula, one from the Materials Project in space group Pnma, lies 1 meV per atom above the crystal, which counts as a tie, and has nearly the same volume.", "The relaxed crystal is itself among the listed phases, one from the Materials Project, and the Materials Project or the COD lists a sample in its space group.", "No moments survive from a start with parallel spins.", "The band gap is indirect, from a point near k = (0.48, 0.23, 0) to the zone-boundary point k = (0.5, 0, 0). At their nearest, the two edges' k-points lie 0.21 Å⁻¹ apart. The least direct gap lies at the zone-boundary point k = (0.5, 0, 0). Here k is in the reciprocal axes of the conventional cell."]}, "run_times": {"relaxation_and_ground_state": ["r²SCAN+rVV10 single point, 3 runs (28 atoms): from 20 s (60 k-points) to 24 s (18 k-points, spin-polarised) on 16 vCPUs (AMD EPYC), summing to 65 s.", "r²SCAN+rVV10 single point (28 atoms, 12 k-points): 25 s on 4 vCPUs (AMD EPYC).", "r²SCAN+rVV10 relaxation, 2 runs (28 atoms): 18 s (12 k-points, 5 steps) and 29 s (18 k-points, 8 steps) on 16 vCPUs (AMD EPYC).", "r²SCAN+rVV10 single point with band energies, 3 runs (28 atoms, 18 k-points): from 16 s (bands at 10 k-points) to 34 s (bands at 37 k-points) on 16 vCPUs (AMD EPYC), summing to 74 s.", "r²SCAN+rVV10+SOC single point with band energies, 2 runs (28 atoms, 12 k-points): 44 s (bands at 13 k-points) and 62 s (with a search for the band edges over many further k-points) on 16 vCPUs (AMD EPYC).", "Together these used 80 vCPU-minutes."]}}